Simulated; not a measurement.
{"formula": "CoFe2Se4", "space_group": "Cm", "property": "magnetic moments under pressure", "method": {"name": "r²SCAN, from cells of slightly less and more volume with the shape and atoms relaxed, at 0 K", "program": "dft", "known_error": "In our tests of r²SCAN on three strongly magnetic metals, the net moment's fall with pressure was within 12% of the measured one in two of them, but three times too small in YFe₂, and in 29 crystals whose d ln m/d ln V was 1 or more, another meta-GGA found no magnetic order in half, and typically differed by a factor of two in the rest."}, "notes": ["The remaining notes are on the crystal's structure and ground state.", "Without a U, r²SCAN can turn an insulating sulfide or selenide with moments into a metal, as r²SCAN did GaV₄S₈ in our tests, though most such metals had no gap in HSE06 either.", "r²SCAN can give a metal moments that are too large, or that the real one lacks, and can choose the wrong order."], "structure": {"cell": {"a": 12.891, "b": 3.554, "c": 6.132, "beta": 116.54}, "sites": [["Co", "2a", 0, 0, 0], ["Fe", "2a", 0.2583, 0, 0.2977], ["Fe", "2a", 0.5161, 0, 0.6043], ["Se", "2a", 0.1447, 0, 0.851], ["Se", "2a", 0.3739, 0, 0.7561], ["Se", "2a", 0.6198, 0, 0.3131], ["Se", "2a", 0.8973, 0, 0.2706]], "relaxed_in": "r²SCAN", "starting_structure": "a calculated one from the Alexandria database"}, "values": {"log_moment_slope_with_log_volume": 0.79, "hydrostatic_bulk_modulus_GPa": 66.2}, "ground_state": {"method": "r²SCAN", "program": "dft", "energy_above_hull_meV_per_atom": 91, "magnetic_order": "ferrimagnetic"}, "notes_on_the_results": {"notes": ["With 2% less and more volume (steps of 0.02 in ln V), and the shape and atoms relaxed, in the same magnetic order, the pressure changes by +1.37 and −1.28 GPa, which is a bulk modulus of 66.2 GPa. Each 1% of volume changes a by 0.37%, b by 0.33% and c by 0.32%, and the angles too.", "The integral of the spin density's size, which is 1.24 μB per atom, changes by −1.66% when squeezed and by +1.49% when stretched, so d ln m/d ln V is 0.79. The net moment changes by +0.018 and −0.013 μB per formula unit."]}, "run_times": {"this_property": ["r²SCAN relaxation in a fixed cell, 7 runs (7 atoms, 768 k-points, spin-polarised): from 68 s (2 steps) to 2.4 min (4 steps) on 16 vCPUs (Intel Xeon), summing to 12 min."]}}